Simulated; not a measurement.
{"formula": "C7H7LiO4", "space_group": "P2_1/c", "property": "refractive index and optical absorption", "method": {"name": "r²SCAN+rVV10 by independent particles, moved to HSE06's gap, without excitons, local fields, phonons or spin–orbit coupling", "program": "dft", "known_error": "In our tests on 54 crystals with direct gaps over 1.2 eV, it missed the refractive index measured below the gap by 3% on average, while Abbe numbers were about a quarter too high, and absorption near the edge was often only half the measured."}, "notes": ["Local fields would lower the index and the absorption most for light polarised perpendicular to its layers. In our tests on four layered semiconductors, that index less the one within the layers was 0.2 to 0.6 too high, so a large birefringence may be half the real one, and a small one many times too small or of the wrong sign.", "The remaining notes are on the crystal's structure and ground state.", "The gap in r²SCAN+rVV10 is typically 20 to 30% too narrow, by our tests."], "values": {"refractive_index_at_long_wavelengths": 1.71, "electronic_permittivity": 2.92, "refractive_index_at_589_nm": 1.75, "refractive_index_at_589_nm_by_polarisation": {"along b": 1.67, "at 36° from a": 1.71, "at 16° from c": 1.87}, "birefringence_at_long_wavelengths": 0.185, "birefringence_at_589_nm": 0.199, "abbe_number": 21, "onset_of_direct_absorption_at_1_per_μm_eV": 4.31, "onset_above_band_gap_eV": 0.04, "onset_of_direct_absorption_at_10_per_μm_eV": 4.4, "direct_absorption_at_589_nm_per_μm": 0, "efficiency_of_an_ideal_solar_cell_0.5_μm_thick_by_direct_absorption_percent": 0.0}, "structure": {"cell": {"a": 12.871, "b": 4.673, "c": 12.708, "beta": 109.86}, "sites": [["Li", "4e", 0.0037, 0.0501, 0.3523], ["H", "4e", 0.0959, -0.0215, 0.8491], ["H", "4e", 0.142, 0.2192, 0.7897], ["H", "4e", 0.1816, 0.6048, 0.7142], ["H", "4e", 0.2864, 0.5833, 0.4201], ["H", "4e", 0.3888, 0.0628, 0.7808], ["H", "4e", 0.4401, 0.2303, 0.4696], ["H", "4e", 0.488, -0.034, 0.6497], ["C", "4e", 0.1549, 0.7183, 0.5386], ["C", "4e", 0.2509, 0.5212, 0.5711], ["C", "4e", 0.2837, 0.118, 0.1757], ["C", "4e", 0.309, 0.0347, 0.9982], ["C", "4e", 0.3673, 0.177, 0.7019], ["C", "4e", 0.3949, 0.2298, 0.0261], ["C", "4e", 0.4224, 0.1235, 0.6274], ["O", "4e", 0.0737, 0.1379, 0.7946], ["O", "4e", 0.1136, 0.7035, 0.938], ["O", "4e", 0.1165, 0.7061, 0.1145], ["O", "4e", 0.2353, 0.0538, 0.2519]], "relaxed_in": "r²SCAN+rVV10", "starting_structure": "a measured one from the Crystallography Open Database"}, "ground_state": {"method": "r²SCAN+rVV10", "program": "dft", "energy_above_hull_meV_per_atom": 133, "magnetic_order": "none"}, "notes_on_the_results": {"notes": ["Every transition is moved up by 0.81 eV, which makes the least direct gap 4.26 eV, as in HSE06. That is also its band gap.", "The transition across r²SCAN+rVV10's least direct gap, at Γ, is forbidden or nearly so: its Kane energy 2|p|²/m is under 0.01 eV. The first transition at that point whose mean Kane energy is 1 eV or more lies 0.17 eV higher.", "Some polarisation reaches 1 per μm at 4.30 eV, and at 4.42 eV all of them do, a spread of 0.12 eV. The first polarisation lies at 30° from c and the last at 16° from a, 85° apart.", "Up to 11 eV, the mean ε₂, smoothed by 0.1 eV, has peaks of 2.8 at 4.7 eV, 3.8 at 5.5 eV, 2.8 at 6.5 eV and 1.7 at 8.8 eV.", "The onsets share the error of HSE06's gap. In our tests on crystals other than halides to which it gave 4 to 6 eV, HSE06 missed 14 measured band gaps by 0.4 eV on average, nearly always too narrow, and 28 edges of absorption by as much, either way."]}, "run_times": {"this_property": ["HSE06 single point with band energies (76 atoms, 12 k-points, bands at 6 k-points): 30 s on 32 vCPUs (AMD EPYC).", "r²SCAN+rVV10 single point with independent-particle optics (76 atoms, 24 k-points, 12-point k-mesh for the optics, 302 bands, k·p interpolation between the k-points): 81 s on 16 vCPUs (AMD EPYC).", "r²SCAN+rVV10 single point with independent-particle optics (76 atoms, 24 k-points, 1 k-point for the optics, 105 empty bands): 45 s on 16 vCPUs (AMD EPYC).", "Together these used 50 vCPU-minutes."]}}